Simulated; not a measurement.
{"molecule": "VCl3(SH)", "what": "How trichloro(sulfanyl)vanadium ionises, takes up an electron and breaks into ions, in the gas", "formula": "HCl3SV", "ligands": {"SH": "sulfanyl"}, "about": "Each species is calculated as one molecule in vacuum, in its lowest form found. Molecules are chosen to fill series, and some have never been made.", "series": ["The ions of VCl3X, in the gas", "The ions of VCl₄₋ₙ(SH)ₙ, in the gas", "Ions by the loss of Cl from VCl3X, in the gas", "Ions by the loss of X from VCl3X, in the gas"], "method": {"program": "PySCF 2.15.1, with density fitting. Our own code converges most of its orbitals, by direct minimisation, moves the atoms, and does some of its sums in a faster order.", "structures": "Relaxed in ωB97X-D3(BJ) and def2-TZVP (def2-SVP on C and H past 12 atoms), with core potentials beyond Kr, and with diffuse s and p functions for an anion. Differences of its forces gave the harmonic vibrations. Hirshfeld's charges and spins rest on spherical, spin-restricted Hartree–Fock atoms in their ground configurations, with fractional fillings.", "search": "A neutral's shapes, conformers and spins were searched with the learned potential OrbMol-v2, and then with DFT. Each ion was relaxed in its likely spins, first in def2-SVP, from the neutral's structure, from forms that the potential proposed and, with up to 8 atoms, from stretched and bent ones. It's the lowest form that any start reached, even if its bonds changed. Other isomers weren't searched for, and may lie lower.", "energies": "Differences of single points on those structures, with all electrons and scalar relativity (X2C), in x2c-TZVPPall with diffuse s, p and d functions (on H, x2c-TZVPall with a diffuse s). Each electronic state is the lowest found in ωB97X-D3(BJ), and the other methods start from it. Open shells are unrestricted, and so is a singlet where that was found to lower it. The main method is ωB97M-V, whose VV10 term is added after convergence, and B2GP-PLYP is a double hybrid. Each species has the spin that is lowest in ωB97M-V, unless all three other functionals put another lower. PBE0, and r²SCAN more so, tend to spread a hole or an extra electron too widely, which makes such ions too stable. An anion counts only if it holds its electron, in ωB97M-V and at its own structure, since the energy of one that doesn't depends on the basis.", "CCSD(T)": "On BHandHLYP's determinant of the same state, in x2c-QZVPPall with diffuse s to f functions (on H, x2c-TZVPPall with diffuse s and p). The empty orbitals are cut to the natural ones with fillings over about 10⁻⁴, and MP2 adds the rest. The valence is correlated, with the outer core of groups 1 to 12 and the filled d shell of groups 13 and 14. It isn't extrapolated to a complete basis.", "shared_terms": "Every method's value includes the same spin–orbit shift, from two-component X2C with Boettger's screening, in a split-valence basis, with 30% exact and 70% non-collinear Slater exchange, whose spin part is scaled where a transition metal's spin would otherwise change. In tests that scaling itself lowered a state by up to 0.14 eV (2% of an ionisation energy), and which states had it isn't recorded. The shift can also miss much of a degenerate level's lowering, which matters most in small radicals of heavy metals. Adiabatic values and thresholds are for 0 K, with the same unscaled zero-point energies. Vertical ones have none. An affinity is positive where the anion lies below the neutral.", "neutrals_whose_search_was_refined_in_PBE0-D3(BJ)_in_dft": ["VCl3(SH)", "VCl3", "SH"]}, "checks_against_measurements": ["On 24 measured vertical ionisation energies of transition metals' compounds (d⁰ and d¹⁰ halides and oxides, metallocenes and two carbonyls), ωB97M-V is off by a mean of 0.22 eV (2.3%), which passes the limit of 5% that was set beforehand, as do its trends. It had no case like this one, so this counts as unchecked.", "On 23 measured adiabatic ionisation energies of transition metals' compounds (small oxides, carbonyls, Cp compounds and three monofluorides), ωB97M-V is off by a mean of 0.22 eV (2.9%), which passes the limit of 5% that was set beforehand, as do its trends. It had no case like this one, so this counts as unchecked.", "On 36 measured adiabatic electron affinities of transition metals' compounds (mostly oxides and carbonyls, with only two halides), ωB97M-V is off by a mean of 0.20 eV (9.8%), which passes the limit of 12% that was set beforehand, as do its trends. It had no case like this one, so this counts as unchecked.", "On 14 measured vertical detachment energies (two thirds of them of metal halides' closed-shell anions), ωB97M-V is off by a mean of 0.13 eV (2.7%), but that is too few to judge. It gave no value for 1 more. Its mean signed error is -2.0%, and its largest is 0.22 eV. Its differences between related molecules are 17% off, and 5 of the 5 that are clearly not zero have the right sign. The other methods' mean errors are PBE0-D3(BJ) 11.1% on 14, r²SCAN-D4 15.0% on 14, B2GP-PLYP-D3(BJ) 5.4% on 14, CCSD(T) 1.2% on 14.", "On 16 measured thresholds of dissociative ionisation (of halomethanes, three hydrides and three carbonyls), ωB97M-V is off by a mean of 0.25 eV (2.1%), which passes the limit of 3% that was set beforehand, as do its trends. It had no case like this one, so this counts as unchecked.", "Vertical affinities and the other thresholds have no check of their own."], "check_of_the_search": "120 of these molecules, of up to 25 atoms, were drawn at random and calculated again from other starts, with twice the search. Of 63 main-group ones, 59 kept their ionisation energies and adiabatic affinity within 0.05 eV (about 0.5% of an ionisation energy), and in 1 a value changed by over 0.2 eV or only one search found the ion. Of 57 with a transition metal, 54 kept their ionisation energies and adiabatic affinity within 0.05 eV (about 0.5% of an ionisation energy), and in none a value changed by over 0.2 eV or only one search found the ion.", "check_in_a_second_code": "Psi4 1.11 repeated ωB97M-V's single points for 56 small molecules drawn at random, from its own first guess and with no search for the electronic state. Of 99 adiabatic ionisation energies and affinities, 88 agree within 0.02 eV (about 0.2% of an ionisation energy, or 1% of an affinity), and 9 differ by over 0.1 eV. In 8 of those Psi4's total energies are the higher, as they would be if it stopped in a higher state. The median difference is 0.3 meV. ", "doubts": ["Some of these results are doubtful; see the notes after them."], "ionisation": {"vertical_ionisation_energy": {"eV": {"ωB97M-V": 9.46, "PBE0-D3(BJ)": 9.22, "r²SCAN-D4": 8.7, "B2GP-PLYP-D3(BJ)": 8.24, "CCSD(T)": 8.8}, "agreement": "They agree on its sign, and span 1.22 eV (13% of ωB97M-V's).", "of_which_eV": {"spin–orbit": 0.0}}, "adiabatic_ionisation_energy": {"eV": {"ωB97M-V": 9.26, "PBE0-D3(BJ)": 9.06, "r²SCAN-D4": 8.63, "B2GP-PLYP-D3(BJ)": 8.24, "CCSD(T)": 8.73}, "agreement": "They agree on its sign, and span 1.02 eV (11% of ωB97M-V's).", "of_which_eV": {"zero-point": 0.02, "spin–orbit": 0.0}}, "the_ion's_relaxation_from_the_neutral's_structure_in_ωB97M-V_eV": -0.22, "the_orbital_that_is_emptied_in_ωB97M-V": {"percent_on": {"V 3d": 73, "Cl 3p": 21}, "rms_radius_Å": 1.4, "without_that_electron_it_is_a": "singlet"}}, "attachment": {"vertical_electron_affinity": {"eV": {"ωB97M-V": 3.38, "PBE0-D3(BJ)": 3.14, "r²SCAN-D4": 2.76, "B2GP-PLYP-D3(BJ)": 2.79, "CCSD(T)": 3.0}, "agreement": "They agree on its sign, and span 0.62 eV (18% of ωB97M-V's).", "of_which_eV": {"spin–orbit": 0.0}}, "adiabatic_electron_affinity": {"eV": {"ωB97M-V": 3.93, "PBE0-D3(BJ)": 3.62, "r²SCAN-D4": 3.24, "B2GP-PLYP-D3(BJ)": 3.3, "CCSD(T)": 3.46}, "agreement": "They agree on its sign, and span 0.69 eV (18% of ωB97M-V's).", "of_which_eV": {"zero-point": 0.03, "spin–orbit": 0.0}}, "anion's_vertical_detachment_energy": {"eV": {"ωB97M-V": 4.32, "PBE0-D3(BJ)": 3.99, "r²SCAN-D4": 3.52, "B2GP-PLYP-D3(BJ)": 3.65, "CCSD(T)": 3.82}, "agreement": "They agree on its sign, and span 0.80 eV (19% of ωB97M-V's).", "of_which_eV": {"spin–orbit": 0.0}}, "the_ion's_relaxation_from_the_neutral's_structure_in_ωB97M-V_eV": -0.51, "the_extra_electron's_orbital_in_the_relaxed_anion_in_ωB97M-V": {"percent_on": {"V 3d": 68, "Cl 3p": 16, "S 3p": 12}, "rms_radius_Å": 1.5, "without_that_electron_it_is_a": "doublet"}}, "breaking": {"a_threshold_is": "The least energy that an electron has to bring, for two parts at rest in their lowest forms. An ion can appear later than that, since no barrier or rate of breaking is calculated, and attachment happens only at the molecule's resonances, which aren't calculated either. A negative threshold means that the step gives out energy. To break a bond into neutrals or an ion pair, an electron usually has to excite the molecule first, which can take several eV more than the energy given. Only the breaks that are listed were calculated, and another, such as one within a ligand or the loss of H2 or HX, may need less.", "breaks": [{"parts": [{"species": "VCl2(SH)", "name": "dichloro(sulfanyl)vanadium", "spins": {"VCl2(SH)": "triplet", "VCl2(SH)⁺": "doublet", "VCl2(SH)⁻": "quartet"}, "in_ωB97M-V_eV": {"adiabatic ionisation energy": 9.12, "adiabatic electron affinity": 2.81}}, {"species": "Cl", "name": "chlorine atom", "spins": {"Cl": "doublet", "Cl⁺": "triplet", "Cl⁻": "singlet"}, "in_ωB97M-V_eV": {"adiabatic ionisation energy": 12.99, "adiabatic electron affinity": 3.59}}], "thresholds": [{"bond dissociation energy at 0 K": "VCl3(SH) → VCl2(SH) + Cl", "eV": {"ωB97M-V": 2.99, "PBE0-D3(BJ)": 3.16, "r²SCAN-D4": 3.58, "B2GP-PLYP-D3(BJ)": 3.54, "CCSD(T)": 3.39}, "agreement": "They agree on its sign, and span 0.59 eV (20% of ωB97M-V's).", "of_which_eV": {"zero-point": -0.06, "spin–orbit": -0.04}}, {"dissociative ionisation": "e⁻ + VCl3(SH) → VCl2(SH)⁺ + Cl + 2 e⁻", "eV": {"ωB97M-V": 12.11, "PBE0-D3(BJ)": 12.11, "r²SCAN-D4": 12.14, "B2GP-PLYP-D3(BJ)": 12.8, "CCSD(T)": 12.18}, "agreement": "They agree on its sign, and span 0.69 eV (6% of ωB97M-V's).", "of_which_eV": {"zero-point": -0.05, "spin–orbit": -0.04}, "dissociation_energy_of_VCl3(SH)⁺_into_these_in_ωB97M-V_eV": 2.85}, {"dissociative ionisation": "e⁻ + VCl3(SH) → VCl2(SH) + Cl⁺ + 2 e⁻", "eV": {"ωB97M-V": 15.98, "PBE0-D3(BJ)": 16.14, "r²SCAN-D4": 16.61, "B2GP-PLYP-D3(BJ)": 16.42, "CCSD(T)": 16.29}, "agreement": "They agree on its sign, and span 0.63 eV (4% of ωB97M-V's).", "of_which_eV": {"zero-point": -0.06, "spin–orbit": -0.01}, "dissociation_energy_of_VCl3(SH)⁺_into_these_in_ωB97M-V_eV": 6.71}, {"dissociative attachment": "e⁻ + VCl3(SH) → VCl2(SH)⁻ + Cl", "eV": {"ωB97M-V": 0.18, "PBE0-D3(BJ)": 0.56, "r²SCAN-D4": 1.22, "B2GP-PLYP-D3(BJ)": 0.92, "CCSD(T)": 0.82}, "agreement": "They agree on its sign, and span 1.04 eV (578% of ωB97M-V's).", "of_which_eV": {"zero-point": -0.09, "spin–orbit": -0.04}, "dissociation_energy_of_VCl3(SH)⁻_into_these_in_ωB97M-V_eV": 4.11}, {"dissociative attachment": "e⁻ + VCl3(SH) → VCl2(SH) + Cl⁻", "eV": {"ωB97M-V": -0.6, "PBE0-D3(BJ)": -0.36, "r²SCAN-D4": 0.01, "B2GP-PLYP-D3(BJ)": 0.03, "CCSD(T)": -0.14}, "agreement": "They leave its sign open, as one is within 0.05 eV of zero, and span 0.63 eV (105% of ωB97M-V's).", "of_which_eV": {"zero-point": -0.06, "spin–orbit": 0.0}, "dissociation_energy_of_VCl3(SH)⁻_into_these_in_ωB97M-V_eV": 3.33}, {"ion pair": "e⁻ + VCl3(SH) → VCl2(SH)⁺ + Cl⁻ + e⁻", "eV": {"ωB97M-V": 8.52, "PBE0-D3(BJ)": 8.59, "r²SCAN-D4": 8.56, "B2GP-PLYP-D3(BJ)": 9.3, "CCSD(T)": 8.66}, "agreement": "They agree on its sign, and span 0.78 eV (9% of ωB97M-V's).", "of_which_eV": {"zero-point": -0.05, "spin–orbit": 0.0}}]}, {"parts": [{"species": "VCl3", "name": "vanadium trichloride", "spins": {"VCl3": "triplet"}, "notes": ["Its ions weren't calculated here."]}, {"species": "SH", "name": "sulfanyl radical", "spins": {"SH": "doublet", "SH⁺": "triplet", "SH⁻": "singlet"}, "in_ωB97M-V_eV": {"adiabatic ionisation energy": 10.39, "adiabatic electron affinity": 2.27}}], "thresholds": [{"bond dissociation energy at 0 K": "VCl3(SH) → VCl3 + SH", "eV": {"ωB97M-V": 2.02, "PBE0-D3(BJ)": 2.25, "r²SCAN-D4": 2.63, "B2GP-PLYP-D3(BJ)": 2.63, "CCSD(T)": 2.47}, "agreement": "They agree on its sign, and span 0.61 eV (30% of ωB97M-V's).", "of_which_eV": {"zero-point": -0.1, "spin–orbit": -0.03}}, {"dissociative ionisation": "e⁻ + VCl3(SH) → VCl3 + SH⁺ + 2 e⁻", "eV": {"ωB97M-V": 12.41, "PBE0-D3(BJ)": 12.6, "r²SCAN-D4": 13.0, "B2GP-PLYP-D3(BJ)": 12.92, "CCSD(T)": 12.82}, "agreement": "They agree on its sign, and span 0.59 eV (5% of ωB97M-V's).", "of_which_eV": {"zero-point": -0.11, "spin–orbit": 0.0}, "dissociation_energy_of_VCl3(SH)⁺_into_these_in_ωB97M-V_eV": 3.15}, {"dissociative attachment": "e⁻ + VCl3(SH) → VCl3 + SH⁻", "eV": {"ωB97M-V": -0.24, "PBE0-D3(BJ)": 0.05, "r²SCAN-D4": 0.42, "B2GP-PLYP-D3(BJ)": 0.45, "CCSD(T)": 0.23}, "agreement": "They disagree on its sign, and span 0.69 eV (288% of ωB97M-V's).", "of_which_eV": {"zero-point": -0.1, "spin–orbit": 0.0}, "dissociation_energy_of_VCl3(SH)⁻_into_these_in_ωB97M-V_eV": 3.69}]}], "notes": ["Some or all of the channels that give an ion of VCl3 are missing here, and they may need much less than those given."]}, "structures": [{"species": "VCl3(SH)", "spin": "doublet", "⟨S²⟩_in_ωB97M-V": 0.77, "in_ωB97X-D3(BJ)": {"parts": [{"part": "V", "count": 1, "Hirshfeld_charge_e": 0.31, "Hirshfeld_spin": 0.97}, {"part": "Cl", "count": 2, "distances_Å": {"V–Cl": 2.128}, "Hirshfeld_charge_e": -0.11, "Hirshfeld_spin": 0.01}, {"part": "Cl", "count": 1, "distances_Å": {"V–Cl": 2.129}, "Hirshfeld_charge_e": -0.11, "Hirshfeld_spin": 0.05}, {"part": "SH", "count": 1, "distances_Å": {"V–S": 2.168}, "Hirshfeld_charge_e": 0.01, "Hirshfeld_spin": -0.03}], "angles_degrees": {"Cl–V–Cl": [111, 115], "Cl–V–S": [102, 108]}, "zero_point_energy_eV": 0.376, "harmonic_wavenumbers_cm⁻¹": "105 109 123 134 137 204 401 485 501 522 624 2716", "atoms_Å": "V 0.000 0.000 0.000; Cl 0.017 -1.789 -1.151; Cl -1.924 0.911 -0.029; Cl 0.715 -0.197 1.994; S 1.229 1.470 -1.015; H 2.377 0.778 -0.898"}}, {"species": "VCl3(SH)⁺", "spin": "singlet", "spins_relaxed": ["singlet", "triplet"], "starts_relaxed": {"by the learned potential": 48, "by DFT": 16}, "in_ωB97X-D3(BJ)": {"parts": [{"part": "V", "count": 1, "Hirshfeld_charge_e": 0.41}, {"part": "Cl", "count": 2, "distances_Å": {"V–Cl": 2.058}, "Hirshfeld_charge_e": 0.09}, {"part": "Cl", "count": 1, "distances_Å": {"V–Cl": 2.04}, "Hirshfeld_charge_e": 0.14}, {"part": "SH", "count": 1, "distances_Å": {"V–S": 2.124}, "Hirshfeld_charge_e": 0.27}], "angles_degrees": {"Cl–V–Cl": [109, 112, 113], "Cl–V–S": [104, 109]}, "zero_point_energy_eV": 0.396, "harmonic_wavenumbers_cm⁻¹": "131 135 157 162 164 225 447 514 578 580 630 2668", "atoms_Å": "V 0.000 0.000 0.000; Cl -1.664 -0.380 -1.149; Cl -0.561 1.004 1.706; Cl 1.069 -1.690 0.401; S 1.344 1.219 -1.105; H 0.420 2.201 -1.214"}}, {"species": "VCl3(SH)⁻", "spin": "triplet", "⟨S²⟩_in_ωB97M-V": 2.01, "spins_relaxed": ["singlet", "triplet"], "starts_relaxed": {"by the learned potential": 28, "by DFT": 15}, "in_ωB97X-D3(BJ)": {"parts": [{"part": "V", "count": 1, "Hirshfeld_charge_e": 0.2, "Hirshfeld_spin": 1.83}, {"part": "Cl", "count": 3, "distances_Å": {"V–Cl": 2.24}, "Hirshfeld_charge_e": -0.31, "Hirshfeld_spin": 0.04}, {"part": "SH", "count": 1, "distances_Å": {"V–S": 2.296}, "Hirshfeld_charge_e": -0.26, "Hirshfeld_spin": 0.03}], "angles_degrees": {"Cl–V–Cl": [110, 111], "Cl–V–S": [103, 111]}, "zero_point_energy_eV": 0.343, "harmonic_wavenumbers_cm⁻¹": "62 89 110 113 120 192 330 400 414 416 565 2729", "atoms_Å": "V 0.000 0.000 0.000; Cl 2.066 -0.695 -0.516; Cl -0.500 -0.627 2.091; Cl -1.511 -0.776 -1.466; S -0.165 2.279 -0.219; H 0.773 2.546 0.702"}}], "notes_on_the_results": {"doubts": ["ωB97M-V is 0.66 eV from CCSD(T) for the vertical ionisation energy (and over 0.35 eV for the vertical electron affinity, the adiabatic electron affinity, the anion's vertical detachment energy, the adiabatic ionisation energy and 6 thresholds), so the main value is unsure.", "CCSD(T) is unsure, since its triples move it by 1.31 eV for e⁻ + VCl3(SH) → VCl2(SH)⁻ + Cl (and over 0.6 eV for the vertical electron affinity, the adiabatic electron affinity, the adiabatic ionisation energy, the anion's vertical detachment energy, the vertical ionisation energy and 6 more thresholds).", "The double hybrid lies 0.70 eV outside the other functionals' range for e⁻ + VCl3(SH) → VCl2(SH)⁺ + Cl⁻ + e⁻ (and over 0.6 eV for 1 more threshold). Either side may be wrong, as where one determinant describes a species badly.", "In the reference determinant of CCSD(T), VCl2(SH)⁺ is a mixture of spins (⟨S²⟩ is 1.03, against 0.75 for a pure doublet), which makes CCSD(T) and B2GP-PLYP-D3(BJ) less sure."]}, "run_times": ["ωB97X-D3(BJ) relaxations of a neutral species, with its vibrations, and its single points in four functionals and with spin–orbit coupling, and its ions at that structure, its Hartree–Fock orbitals and its dipole in small fields, in PySCF, 4 runs (1 to 6 atoms): 20 to 1,865 s each on 4 vCPUs (AMD EPYC, Intel Xeon).", "CCSD(T) in a quadruple-zeta basis, in PySCF, 13 runs (4 to 6 atoms): 514 to 6,213 s each on 16 vCPUs (AMD EPYC, Intel Xeon).", "search over the ions' shapes, conformers and spins, with the learned potential OrbMol-v2, 2 runs (5 to 6 atoms): 31 to 37 s each on 4 vCPUs (AMD EPYC).", "ωB97X-D3(BJ) relaxations of a cation, with its vibrations, and its single points in four functionals and with spin–orbit coupling, in PySCF, 4 runs (1 to 6 atoms): 14 to 2,204 s each on 4 vCPUs (AMD EPYC).", "ωB97X-D3(BJ) relaxations of an anion, with its vibrations, and its single points in four functionals and with spin–orbit coupling, in PySCF, 4 runs (1 to 6 atoms): 13 to 1,969 s each on 4 vCPUs (AMD EPYC).", "search over shapes, conformers and spins, with the learned potential OrbMol-v2 (5 atoms): 12 s on 4 vCPUs (AMD EPYC).", "CCSD(T) in a quadruple-zeta basis, in PySCF, 6 runs (1 to 2 atoms): 6 to 18 s each on 4 vCPUs (AMD EPYC).", "ωB97X-D3(BJ) relaxations of a neutral species, with its vibrations, and its single points in four functionals and with spin–orbit coupling, in PySCF (4 atoms): 409 s on 4 vCPUs (Intel Xeon)."]}